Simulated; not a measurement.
{"formula": "TaCoGa", "space_group": "P-62m", "property": "electric field gradients and quadrupole couplings", "method": {"name": "r²SCAN", "program": "dft", "known_error": "In our tests on 74 crystals, none a known magnet or with a U, 83 quadrupole couplings lay typically 10% from the measured ones, but small ones can be far off, and in four salts with nearly degenerate d orbitals Fe's Mössbauer splittings were mostly 1.6 to 3 times too large."}, "notes": ["The gradients are for atoms at rest. Vzz is the tensor's principal value of largest size. A coupling is the size of eQVzz/h, for the isotope's tabulated quadrupole moment Q (Stone, IAEA, INDC(NDS)-0833, 2021). A site's number counts its element's sites in the structure's order.", "Spin–orbit coupling is left out, which can move the gradients at and beside Ta. In our tests it moved some heavy elements' by next to nothing, and Bi's in Bi₂Se₃ by over half.", "The gradients are those of the magnetic state, whose order, uneven filling of the orbitals or slight distortion can give a site a gradient or an asymmetry that the structure's symmetry forbids. Where it makes a site's atoms differ, the largest is given. An NQR line leaves out the hyperfine field of that order, which would split it.", "The remaining notes are on the crystal's structure and ground state.", "r²SCAN puts the magnetic metals Cr, Fe and Co too low in energy beside many of their compounds, so one that has been made can seem unstable, most of all where that element is among its competing phases.", "r²SCAN can give a metal moments that are too large, or that the real one lacks, and can choose the wrong order."], "caution": "Some of these results are doubtful; see the notes after them.", "values": {"sites": {"Ta": {"Vzz_1e21_V_per_m2": -19.1, "asymmetry": 0.81, "isotope": "181Ta", "quadrupole_coupling_size_MHz": 1461, "highest_NQR_line_MHz": 291}, "Co1": {"Vzz_1e21_V_per_m2": 7.23, "asymmetry": 0.0, "isotope": "59Co", "quadrupole_coupling_size_MHz": 73.4, "highest_NQR_line_MHz": 15.7}, "Co2": {"Vzz_1e21_V_per_m2": 4.62, "asymmetry": 0.0, "isotope": "59Co", "quadrupole_coupling_size_MHz": 46.9, "highest_NQR_line_MHz": 10.0}, "Ga": {"Vzz_1e21_V_per_m2": 5.81, "asymmetry": 0.28, "Vzz_axis": "along c", "isotope": "69Ga", "quadrupole_coupling_size_MHz": 24.0, "highest_NQR_line_MHz": 12.2}}}, "structure": {"cell": {"a": 6.917, "c": 3.039}, "sites": [["Ta", "3f", 0.3852, 0, 0], ["Co", "1a", 0, 0, 0], ["Co", "2d", "1/3", "2/3", 0.5], ["Ga", "3g", 0.724, 0, 0.5]], "relaxed_in": "r²SCAN", "starting_structure": "a calculated one from the Alexandria database"}, "ground_state": {"method": "r²SCAN", "program": "dft", "energy_above_hull_meV_per_atom": 54, "magnetic_order": "ferromagnetic"}, "notes_on_the_results": {"notes": ["By Löwdin's projections, Ga's p orbital along the axis of Vzz holds 0.79 electrons, and the two across it 0.93 each on average. These counts move charge from anions to cations, so they compare only between sites with like neighbours, and to about 0.03 electron. In our tests an imbalance of under 0.2 electron followed the gradient poorly.", "At Ta, Co1 and Co2, a coarser mesh of k-points may change the gradient by up to a quarter, or by 0.04 × 10²¹ V/m² where it is small.", "Where the asymmetry is near 1, Vzz's sign and axis say little.", "The remaining notes are on the crystal's structure and ground state.", "Spin–orbit coupling takes the ground state's density of states at the Fermi level from 0.07 to 0.10 per eV per atom."]}, "run_times": {"this_property": ["r²SCAN single point with electric field gradients, 2 runs (9 atoms, spin-polarised): 55 s (1,701 k-points) and 2.0 min (3,888 k-points) on 16 vCPUs (AMD EPYC).", "r²SCAN single point (9 atoms, 784 k-points, spin-polarised): 2.5 min on 4 vCPUs (AMD EPYC).", "Together these used 58 vCPU-minutes."]}}